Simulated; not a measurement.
{"formula": "HfNiAs", "space_group": "Pnma", "property": "electric field gradients and quadrupole couplings", "method": {"name": "r²SCAN", "program": "our DFT code", "known_error": "In our tests on 74 crystals, 83 quadrupole couplings of various elements lay typically 10% from the measured ones, and within 25% four times in five, though small ones can be far off."}, "notes": ["The gradients are for atoms at rest. Vzz is the tensor's principal value of largest size. A coupling is the size of eQVzz/h, for the isotope's tabulated quadrupole moment Q (Stone, IAEA, INDC(NDS)-0833, 2021).", "Spin–orbit coupling is left out, which can move the gradients at and beside Hf. In our tests it moved some heavy elements' by next to nothing, and Bi's in Bi₂Se₃ by over half.", "The gradient at Ni is less sure than the known error says. In our repeats of gradients over 0.3 × 10²¹ V/m² that passed our other checks, our DFT code's and VASP's sizes differed by over a quarter at 17 of 48 sites of Ni and 12 of 44 of Ir, against 4% of all others."], "caution": "Some of these results are doubtful; see the notes after them.", "structure": {"cell": {"a": 6.418, "b": 3.838, "c": 7.278}, "sites": [["Hf", "4c", 0.0139, 0.25, 0.1855], ["Ni", "4c", 0.1656, 0.25, 0.5752], ["As", "4c", 0.2828, 0.25, 0.8928]], "relaxed_in": "r²SCAN", "starting_structure": "a calculated one from the Materials Project"}, "values": {"sites": {"Hf": {"Vzz_1e21_V_per_m2": 6.9, "asymmetry": 0.68, "isotope": "177Hf", "quadrupole_coupling_size_MHz": 562, "highest_NQR_line_MHz": 114}, "Ni": {"Vzz_1e21_V_per_m2": 1.89, "asymmetry": 0.42, "isotope": "61Ni", "quadrupole_coupling_size_MHz": 7.4, "highest_NQR_line_MHz": 3.81}, "As": {"Vzz_1e21_V_per_m2": 7.97, "asymmetry": 0.18, "Vzz_axis": "at 57° to its shortest bond (to Ni)", "isotope": "75As", "quadrupole_coupling_size_MHz": 59.9, "highest_NQR_line_MHz": 30.1}}}, "ground_state": {"method": "r²SCAN", "program": "our DFT code", "energy_above_hull_meV_per_atom": 23, "magnetic_order": "none"}, "notes_on_the_results": {"notes": ["By Löwdin's projections, As's p orbital along the axis of Vzz holds 1.25 electrons, and the two across it 1.32 each on average. These counts move charge from anions to cations, so they compare only between sites with like neighbours, and to about 0.03 electron. In our tests an imbalance of under 0.2 electron followed the gradient poorly.", "At Hf and Ni, a coarser mesh of k-points may change the gradient by up to a quarter, or by 0.04 × 10²¹ V/m² where it is small.", "The remaining notes are on the crystal's structure and ground state.", "The crystal lies 23 meV per atom above another structure of this formula, one from Alexandria in space group P6_3/mmc."]}, "run_times": {"this_property": ["Our DFT code, r²SCAN single point with electric field gradients (12 atoms, 1,008 k-points): 25 s on 16 vCPUs (AMD EPYC).", "Our DFT code, r²SCAN single point with electric field gradients (12 atoms, 500 k-points): 42 s on 4 vCPUs (AMD EPYC).", "Our DFT code, r²SCAN single point (12 atoms, 500 k-points): 78 s on 4 vCPUs (AMD EPYC).", "Together these used 15 vCPU-minutes."]}}